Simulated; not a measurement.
{"series": "on α-cristobalite SiO₂(101) with 4.9 single silanols per nm²: first GaL₃ binds at O–H and loses L as HL; and in this step H₂O₂ replaces the grafted group's L with OOH, releasing HL", "what_changes": "the ligand L", "about": "These values are gathered from the members' own records, and the series may have further members that aren't given here. A pair of members is compared in the methods that have both. The methods disagree on it if two put it in opposite orders, each by more than any stated margin, and it's otherwise too close to tell if one is within that margin. Signs are counted likewise. A percentage is null where the mean size is within the margin. Agreement between methods doesn't show that they're right.", "quantities": [{"quantity": "the barrier from the lowest earlier minimum on the surface to the saddle, in eV", "methods_and_checks": ["Plane-wave PAW DFT on slabs in VASP 6.6.1, with no zero-point terms. A learned potential proposed the structures, r²SCAN+rVV10 converged them, and any other method is a single point on those. This sort of step missed our check against measurements. Against 4 measured apparent activation energies, of silanes with silica's OH and of water with Al–CH₃, with zero-point terms added, r²SCAN+rVV10 was off by 0.27 eV on average (31% of their mean size), and too low in 2. On the same structures the error was 0.26 eV (30%) in HSE06-D3(BJ), 0.28 eV (33%) in rev-vdW-DF2, 0.48 eV (56%) in RPBE. Of 5 differences over 0.3 eV between those cases, r²SCAN+rVV10 had the right sign in 3, and was off by 0.45 eV (55%) on average. One reference was measured in supercritical CO₂, and one is our slope through two measured rates. No barrier of a metal precursor, or on a nitride, was checked. As a rough test of energies, one molecule's ligand exchanges in r²SCAN+rVV10 released this share of a whole cycle's measured heat, which includes the film's condensation: 72% for Al₂O₃. These checks, and any counts of repeated searches, are from calculations in our DFT code, another code. On our DFT code's structures for 81 cases, VASP's barriers and energies differed from that code's by a mean 0.016 eV in r²SCAN+rVV10 (1.4% of their mean size), by 0.009 eV or less in HSE06-D3(BJ) and RPBE (under 1%), and by 0.031 eV in rev-vdW-DF2 (3%). In the 38 quickest of 64 cases that were repeated whole, r²SCAN+rVV10's values differed by a median 0.013 eV (1%). But three of those searches ended with another path or site, and had values up to fourfold, or 1.5 eV, apart. RPBE has no dispersion term, so can put a state that dispersion binds, as it does a large adsorbed molecule, far too high. The methods' agreement is therefore also counted without it. A value “on a cluster” is a hybrid's on the slab, corrected to the named method on a cluster that is cut from it, and so isn't independent of that hybrid's."], "members": [{"member": "Et", "r²SCAN+rVV10": 1.01, "HSE06-D3(BJ)": 1.17, "rev-vdW-DF2": 1.0, "RPBE": 1.29, "ωB97M-V on a cluster": 1.29}, {"member": "Me", "note": "Its own record lists a doubt.", "r²SCAN+rVV10": 1.05, "CCSD(T) on a cluster": 1.42, "HSE06-D3(BJ)": 1.21, "rev-vdW-DF2": 1.06, "RPBE": 1.32, "ωB97M-V on a cluster": 1.35}], "agreement": {"margin": 0.03, "all methods but RPBE and ωB97M-V on a cluster and CCSD(T) on a cluster": {"on_each_member's_sign": {"agree": 2, "disagree": 0}, "on_each_pair's_order": {"agree": 1, "disagree": 0}}, "all methods": {"on_each_member's_sign": {"agree": 2, "disagree": 0}, "on_each_pair's_order": {"agree": 0, "disagree": 0, "too_close_to_tell": 1}}, "HSE06-D3(BJ) against r²SCAN+rVV10": {"on_each_member's_sign": {"agree": 2, "disagree": 0}, "on_each_pair's_order": {"agree": 1, "disagree": 0}, "mean_difference": 0.16, "mean_absolute_difference_as_percent_of_the_mean_size": 15.5, "mean_absolute_difference_in_changes_between_members_as_percent_of_their_mean_size": 0.0}, "rev-vdW-DF2 against r²SCAN+rVV10": {"on_each_member's_sign": {"agree": 2, "disagree": 0}, "on_each_pair's_order": {"agree": 1, "disagree": 0}, "mean_difference": 0.0, "mean_absolute_difference_as_percent_of_the_mean_size": 1.0, "mean_absolute_difference_in_changes_between_members_as_percent_of_their_mean_size": 50.0}, "RPBE against r²SCAN+rVV10": {"on_each_member's_sign": {"agree": 2, "disagree": 0}, "on_each_pair's_order": {"agree": 0, "disagree": 0, "too_close_to_tell": 1}, "mean_difference": 0.275, "mean_absolute_difference_as_percent_of_the_mean_size": 26.7, "mean_absolute_difference_in_changes_between_members_as_percent_of_their_mean_size": 25.0}, "ωB97M-V on a cluster against r²SCAN+rVV10": {"on_each_member's_sign": {"agree": 2, "disagree": 0}, "on_each_pair's_order": {"agree": 1, "disagree": 0}, "mean_difference": 0.29, "mean_absolute_difference_as_percent_of_the_mean_size": 28.2, "mean_absolute_difference_in_changes_between_members_as_percent_of_their_mean_size": 50.0}}}, {"quantity": "the largest rise on the whole way from the reactants to the products, any desorption included, in eV", "methods_and_checks": ["Plane-wave PAW DFT on slabs in VASP 6.6.1, with no zero-point terms. A learned potential proposed the structures, r²SCAN+rVV10 converged them, and any other method is a single point on those. This sort of step missed our check against measurements. Against 4 measured apparent activation energies, of silanes with silica's OH and of water with Al–CH₃, with zero-point terms added, r²SCAN+rVV10 was off by 0.27 eV on average (31% of their mean size), and too low in 2. On the same structures the error was 0.26 eV (30%) in HSE06-D3(BJ), 0.28 eV (33%) in rev-vdW-DF2, 0.48 eV (56%) in RPBE. Of 5 differences over 0.3 eV between those cases, r²SCAN+rVV10 had the right sign in 3, and was off by 0.45 eV (55%) on average. One reference was measured in supercritical CO₂, and one is our slope through two measured rates. No barrier of a metal precursor, or on a nitride, was checked. As a rough test of energies, one molecule's ligand exchanges in r²SCAN+rVV10 released this share of a whole cycle's measured heat, which includes the film's condensation: 72% for Al₂O₃. These checks, and any counts of repeated searches, are from calculations in our DFT code, another code. On our DFT code's structures for 81 cases, VASP's barriers and energies differed from that code's by a mean 0.016 eV in r²SCAN+rVV10 (1.4% of their mean size), by 0.009 eV or less in HSE06-D3(BJ) and RPBE (under 1%), and by 0.031 eV in rev-vdW-DF2 (3%). In the 38 quickest of 64 cases that were repeated whole, r²SCAN+rVV10's values differed by a median 0.013 eV (1%). But three of those searches ended with another path or site, and had values up to fourfold, or 1.5 eV, apart. RPBE has no dispersion term, so can put a state that dispersion binds, as it does a large adsorbed molecule, far too high. The methods' agreement is therefore also counted without it. A value “on a cluster” is a hybrid's on the slab, corrected to the named method on a cluster that is cut from it, and so isn't independent of that hybrid's."], "members": [{"member": "Et", "r²SCAN+rVV10": 1.01, "HSE06-D3(BJ)": 1.17, "rev-vdW-DF2": 1.0, "RPBE": 1.29, "ωB97M-V on a cluster": 1.29}, {"member": "Me", "note": "Its own record lists a doubt.", "r²SCAN+rVV10": 1.05, "CCSD(T) on a cluster": 1.42, "HSE06-D3(BJ)": 1.21, "rev-vdW-DF2": 1.06, "RPBE": 1.32, "ωB97M-V on a cluster": 1.35}], "agreement": {"margin": 0.03, "all methods but RPBE and ωB97M-V on a cluster and CCSD(T) on a cluster": {"on_each_member's_sign": {"agree": 2, "disagree": 0}, "on_each_pair's_order": {"agree": 1, "disagree": 0}}, "all methods": {"on_each_member's_sign": {"agree": 2, "disagree": 0}, "on_each_pair's_order": {"agree": 0, "disagree": 0, "too_close_to_tell": 1}}, "HSE06-D3(BJ) against r²SCAN+rVV10": {"on_each_member's_sign": {"agree": 2, "disagree": 0}, "on_each_pair's_order": {"agree": 1, "disagree": 0}, "mean_difference": 0.16, "mean_absolute_difference_as_percent_of_the_mean_size": 15.5, "mean_absolute_difference_in_changes_between_members_as_percent_of_their_mean_size": 0.0}, "rev-vdW-DF2 against r²SCAN+rVV10": {"on_each_member's_sign": {"agree": 2, "disagree": 0}, "on_each_pair's_order": {"agree": 1, "disagree": 0}, "mean_difference": 0.0, "mean_absolute_difference_as_percent_of_the_mean_size": 1.0, "mean_absolute_difference_in_changes_between_members_as_percent_of_their_mean_size": 50.0}, "RPBE against r²SCAN+rVV10": {"on_each_member's_sign": {"agree": 2, "disagree": 0}, "on_each_pair's_order": {"agree": 0, "disagree": 0, "too_close_to_tell": 1}, "mean_difference": 0.275, "mean_absolute_difference_as_percent_of_the_mean_size": 26.7, "mean_absolute_difference_in_changes_between_members_as_percent_of_their_mean_size": 25.0}, "ωB97M-V on a cluster against r²SCAN+rVV10": {"on_each_member's_sign": {"agree": 2, "disagree": 0}, "on_each_pair's_order": {"agree": 1, "disagree": 0}, "mean_difference": 0.29, "mean_absolute_difference_as_percent_of_the_mean_size": 28.2, "mean_absolute_difference_in_changes_between_members_as_percent_of_their_mean_size": 50.0}}}, {"quantity": "the saddle's energy from the gas, in eV", "methods_and_checks": ["Plane-wave PAW DFT on slabs in VASP 6.6.1, with no zero-point terms. A learned potential proposed the structures, r²SCAN+rVV10 converged them, and any other method is a single point on those. This sort of step missed our check against measurements. Against 4 measured apparent activation energies, of silanes with silica's OH and of water with Al–CH₃, with zero-point terms added, r²SCAN+rVV10 was off by 0.27 eV on average (31% of their mean size), and too low in 2. On the same structures the error was 0.26 eV (30%) in HSE06-D3(BJ), 0.28 eV (33%) in rev-vdW-DF2, 0.48 eV (56%) in RPBE. Of 5 differences over 0.3 eV between those cases, r²SCAN+rVV10 had the right sign in 3, and was off by 0.45 eV (55%) on average. One reference was measured in supercritical CO₂, and one is our slope through two measured rates. No barrier of a metal precursor, or on a nitride, was checked. As a rough test of energies, one molecule's ligand exchanges in r²SCAN+rVV10 released this share of a whole cycle's measured heat, which includes the film's condensation: 72% for Al₂O₃. These checks, and any counts of repeated searches, are from calculations in our DFT code, another code. On our DFT code's structures for 81 cases, VASP's barriers and energies differed from that code's by a mean 0.016 eV in r²SCAN+rVV10 (1.4% of their mean size), by 0.009 eV or less in HSE06-D3(BJ) and RPBE (under 1%), and by 0.031 eV in rev-vdW-DF2 (3%). In the 38 quickest of 64 cases that were repeated whole, r²SCAN+rVV10's values differed by a median 0.013 eV (1%). But three of those searches ended with another path or site, and had values up to fourfold, or 1.5 eV, apart. RPBE has no dispersion term, so can put a state that dispersion binds, as it does a large adsorbed molecule, far too high. The methods' agreement is therefore also counted without it. A value “on a cluster” is a hybrid's on the slab, corrected to the named method on a cluster that is cut from it, and so isn't independent of that hybrid's."], "members": [{"member": "Et", "r²SCAN+rVV10": 0.14, "HSE06-D3(BJ)": 0.37, "rev-vdW-DF2": 0.24, "RPBE": 0.91, "ωB97M-V on a cluster": 0.52}, {"member": "Me", "note": "Its own record lists a doubt.", "r²SCAN+rVV10": 0.19, "CCSD(T) on a cluster": 0.62, "HSE06-D3(BJ)": 0.41, "rev-vdW-DF2": 0.26, "RPBE": 0.87, "ωB97M-V on a cluster": 0.57}], "agreement": {"margin": 0.03, "all methods but RPBE and ωB97M-V on a cluster and CCSD(T) on a cluster": {"on_each_member's_sign": {"agree": 2, "disagree": 0}, "on_each_pair's_order": {"agree": 0, "disagree": 0, "too_close_to_tell": 1}}, "all methods": {"on_each_member's_sign": {"agree": 2, "disagree": 0}, "on_each_pair's_order": {"agree": 0, "disagree": 1}}, "HSE06-D3(BJ) against r²SCAN+rVV10": {"on_each_member's_sign": {"agree": 2, "disagree": 0}, "on_each_pair's_order": {"agree": 1, "disagree": 0}, "mean_difference": 0.225, "mean_absolute_difference_as_percent_of_the_mean_size": 136.4, "mean_absolute_difference_in_changes_between_members_as_percent_of_their_mean_size": 20.0}, "rev-vdW-DF2 against r²SCAN+rVV10": {"on_each_member's_sign": {"agree": 2, "disagree": 0}, "on_each_pair's_order": {"agree": 0, "disagree": 0, "too_close_to_tell": 1}, "mean_difference": 0.085, "mean_absolute_difference_as_percent_of_the_mean_size": 51.5, "mean_absolute_difference_in_changes_between_members_as_percent_of_their_mean_size": 60.0}, "RPBE against r²SCAN+rVV10": {"on_each_member's_sign": {"agree": 2, "disagree": 0}, "on_each_pair's_order": {"agree": 0, "disagree": 1}, "mean_difference": 0.725, "mean_absolute_difference_as_percent_of_the_mean_size": 439.4, "mean_absolute_difference_in_changes_between_members_as_percent_of_their_mean_size": 180.0}, "ωB97M-V on a cluster against r²SCAN+rVV10": {"on_each_member's_sign": {"agree": 2, "disagree": 0}, "on_each_pair's_order": {"agree": 1, "disagree": 0}, "mean_difference": 0.38, "mean_absolute_difference_as_percent_of_the_mean_size": 230.3, "mean_absolute_difference_in_changes_between_members_as_percent_of_their_mean_size": 0.0}}}, {"quantity": "the adsorption energy, in eV", "methods_and_checks": ["Plane-wave PAW DFT on slabs in VASP 6.6.1, with no zero-point terms. A learned potential proposed the structures, r²SCAN+rVV10 converged them, and any other method is a single point on those. This sort of step missed our check against measurements. Against 4 measured apparent activation energies, of silanes with silica's OH and of water with Al–CH₃, with zero-point terms added, r²SCAN+rVV10 was off by 0.27 eV on average (31% of their mean size), and too low in 2. On the same structures the error was 0.26 eV (30%) in HSE06-D3(BJ), 0.28 eV (33%) in rev-vdW-DF2, 0.48 eV (56%) in RPBE. Of 5 differences over 0.3 eV between those cases, r²SCAN+rVV10 had the right sign in 3, and was off by 0.45 eV (55%) on average. One reference was measured in supercritical CO₂, and one is our slope through two measured rates. No barrier of a metal precursor, or on a nitride, was checked. As a rough test of energies, one molecule's ligand exchanges in r²SCAN+rVV10 released this share of a whole cycle's measured heat, which includes the film's condensation: 72% for Al₂O₃. These checks, and any counts of repeated searches, are from calculations in our DFT code, another code. On our DFT code's structures for 81 cases, VASP's barriers and energies differed from that code's by a mean 0.016 eV in r²SCAN+rVV10 (1.4% of their mean size), by 0.009 eV or less in HSE06-D3(BJ) and RPBE (under 1%), and by 0.031 eV in rev-vdW-DF2 (3%). In the 38 quickest of 64 cases that were repeated whole, r²SCAN+rVV10's values differed by a median 0.013 eV (1%). But three of those searches ended with another path or site, and had values up to fourfold, or 1.5 eV, apart. RPBE has no dispersion term, so can put a state that dispersion binds, as it does a large adsorbed molecule, far too high. The methods' agreement is therefore also counted without it. A value “on a cluster” is a hybrid's on the slab, corrected to the named method on a cluster that is cut from it, and so isn't independent of that hybrid's."], "members": [{"member": "Et", "note": "In its adsorbed state a bond of the surface's own has already changed.", "r²SCAN+rVV10": -0.88, "HSE06-D3(BJ)": -0.79, "rev-vdW-DF2": -0.76, "RPBE": -0.38, "ωB97M-V on a cluster": -0.77}, {"member": "Me", "note": "Its own record lists a doubt. In its adsorbed state a bond of the surface's own has already changed.", "r²SCAN+rVV10": -0.87, "CCSD(T) on a cluster": -0.8, "HSE06-D3(BJ)": -0.81, "rev-vdW-DF2": -0.8, "RPBE": -0.44, "ωB97M-V on a cluster": -0.78}], "agreement": {"margin": 0.03, "all methods but RPBE and ωB97M-V on a cluster and CCSD(T) on a cluster": {"on_each_member's_sign": {"agree": 2, "disagree": 0}, "on_each_pair's_order": {"agree": 0, "disagree": 0, "too_close_to_tell": 1}}, "all methods": {"on_each_member's_sign": {"agree": 2, "disagree": 0}, "on_each_pair's_order": {"agree": 0, "disagree": 0, "too_close_to_tell": 1}}, "HSE06-D3(BJ) against r²SCAN+rVV10": {"on_each_member's_sign": {"agree": 2, "disagree": 0}, "on_each_pair's_order": {"agree": 0, "disagree": 0, "too_close_to_tell": 1}, "mean_difference": 0.075, "mean_absolute_difference_as_percent_of_the_mean_size": 8.6, "mean_absolute_difference_in_changes_between_members_as_percent_of_their_mean_size": null}, "rev-vdW-DF2 against r²SCAN+rVV10": {"on_each_member's_sign": {"agree": 2, "disagree": 0}, "on_each_pair's_order": {"agree": 0, "disagree": 0, "too_close_to_tell": 1}, "mean_difference": 0.095, "mean_absolute_difference_as_percent_of_the_mean_size": 10.9, "mean_absolute_difference_in_changes_between_members_as_percent_of_their_mean_size": null}, "RPBE against r²SCAN+rVV10": {"on_each_member's_sign": {"agree": 2, "disagree": 0}, "on_each_pair's_order": {"agree": 0, "disagree": 0, "too_close_to_tell": 1}, "mean_difference": 0.465, "mean_absolute_difference_as_percent_of_the_mean_size": 53.1, "mean_absolute_difference_in_changes_between_members_as_percent_of_their_mean_size": null}, "ωB97M-V on a cluster against r²SCAN+rVV10": {"on_each_member's_sign": {"agree": 2, "disagree": 0}, "on_each_pair's_order": {"agree": 0, "disagree": 0, "too_close_to_tell": 1}, "mean_difference": 0.1, "mean_absolute_difference_as_percent_of_the_mean_size": 11.4, "mean_absolute_difference_in_changes_between_members_as_percent_of_their_mean_size": null}}}, {"quantity": "the reaction energy, in eV", "methods_and_checks": ["Plane-wave PAW DFT on slabs in VASP 6.6.1, with no zero-point terms. A learned potential proposed the structures, r²SCAN+rVV10 converged them, and any other method is a single point on those. This sort of step missed our check against measurements. Against 4 measured apparent activation energies, of silanes with silica's OH and of water with Al–CH₃, with zero-point terms added, r²SCAN+rVV10 was off by 0.27 eV on average (31% of their mean size), and too low in 2. On the same structures the error was 0.26 eV (30%) in HSE06-D3(BJ), 0.28 eV (33%) in rev-vdW-DF2, 0.48 eV (56%) in RPBE. Of 5 differences over 0.3 eV between those cases, r²SCAN+rVV10 had the right sign in 3, and was off by 0.45 eV (55%) on average. One reference was measured in supercritical CO₂, and one is our slope through two measured rates. No barrier of a metal precursor, or on a nitride, was checked. As a rough test of energies, one molecule's ligand exchanges in r²SCAN+rVV10 released this share of a whole cycle's measured heat, which includes the film's condensation: 72% for Al₂O₃. These checks, and any counts of repeated searches, are from calculations in our DFT code, another code. On our DFT code's structures for 81 cases, VASP's barriers and energies differed from that code's by a mean 0.016 eV in r²SCAN+rVV10 (1.4% of their mean size), by 0.009 eV or less in HSE06-D3(BJ) and RPBE (under 1%), and by 0.031 eV in rev-vdW-DF2 (3%). In the 38 quickest of 64 cases that were repeated whole, r²SCAN+rVV10's values differed by a median 0.013 eV (1%). But three of those searches ended with another path or site, and had values up to fourfold, or 1.5 eV, apart. RPBE has no dispersion term, so can put a state that dispersion binds, as it does a large adsorbed molecule, far too high. The methods' agreement is therefore also counted without it. A value “on a cluster” is a hybrid's on the slab, corrected to the named method on a cluster that is cut from it, and so isn't independent of that hybrid's."], "members": [{"member": "Et", "r²SCAN+rVV10": -1.16, "HSE06-D3(BJ)": -1.05, "rev-vdW-DF2": -1.1, "RPBE": -1.29}, {"member": "Me", "note": "Its own record lists a doubt.", "r²SCAN+rVV10": -1.16, "HSE06-D3(BJ)": -0.99, "rev-vdW-DF2": -1.05, "RPBE": -0.94}], "agreement": {"margin": 0.03, "all methods but RPBE": {"on_each_member's_sign": {"agree": 2, "disagree": 0}, "on_each_pair's_order": {"agree": 0, "disagree": 0, "too_close_to_tell": 1}}, "all methods": {"on_each_member's_sign": {"agree": 2, "disagree": 0}, "on_each_pair's_order": {"agree": 0, "disagree": 0, "too_close_to_tell": 1}}, "HSE06-D3(BJ) against r²SCAN+rVV10": {"on_each_member's_sign": {"agree": 2, "disagree": 0}, "on_each_pair's_order": {"agree": 0, "disagree": 0, "too_close_to_tell": 1}, "mean_difference": 0.14, "mean_absolute_difference_as_percent_of_the_mean_size": 12.1, "mean_absolute_difference_in_changes_between_members_as_percent_of_their_mean_size": null}, "rev-vdW-DF2 against r²SCAN+rVV10": {"on_each_member's_sign": {"agree": 2, "disagree": 0}, "on_each_pair's_order": {"agree": 0, "disagree": 0, "too_close_to_tell": 1}, "mean_difference": 0.085, "mean_absolute_difference_as_percent_of_the_mean_size": 7.3, "mean_absolute_difference_in_changes_between_members_as_percent_of_their_mean_size": null}, "RPBE against r²SCAN+rVV10": {"on_each_member's_sign": {"agree": 2, "disagree": 0}, "on_each_pair's_order": {"agree": 0, "disagree": 0, "too_close_to_tell": 1}, "mean_difference": 0.045, "mean_absolute_difference_as_percent_of_the_mean_size": 15.1, "mean_absolute_difference_in_changes_between_members_as_percent_of_their_mean_size": null}}}]}